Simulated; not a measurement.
{"formula": "Cs2NbNiS4", "space_group": "Fddd", "property": "Bader charges", "method": {"name": "r²SCAN+rVV10, with Bader's analysis of the density", "program": "our DFT code", "known_error": "In our tests on over 100 crystals, our DFT code's and VASP's mean charges of an element differed by 0.01 e in the median, and by about 0.3 e at most, in perchlorates, where our DFT code's match a calculation with all the electrons."}, "notes": ["A Bader charge is not an oxidation state: in a salt it's usually smaller, and in an alloy it also counts how the atoms share the space.", "Our own script averages the atoms' charges, and gives any maximum of the density on a bond between two like atoms of a non-metal or metalloid to those atoms.", "The remaining notes are on the crystal's structure and ground state.", "r²SCAN's large moments can open a gap in a chalcogenide or pnictide of Fe, Co or Ni that is really a metal, as FeSe is, though a real gap may also be over twice as wide.", "r²SCAN+rVV10 can choose the wrong magnetic order, or give one to a crystal that really has none."], "values": {"mean_charges_e": {"Cs": 0.82, "Ni": 0.52, "Nb": 1.8, "S": -0.99}, "mean_basin_volumes_Å3": {"Cs": 38.1, "Ni": 13.3, "Nb": 14.2, "S": 33.6}}, "structure": {"origin_choice": 2, "cell": {"a": 5.582, "b": 13.78, "c": 24.763}, "sites": [["Cs", "16g", 0.125, 0.125, 0.4484], ["Ni", "8a", 0.125, 0.125, 0.125], ["Nb", "8b", 0.125, 0.125, 0.625], ["S", "32h", 0.1223, 0.2838, 0.3225]], "relaxed_in": "r²SCAN+rVV10", "starting_structure": "a calculated one from the Alexandria database"}, "ground_state": {"method": "r²SCAN+rVV10", "program": "our DFT code", "energy_above_hull_meV_per_atom": 14, "magnetic_order": "antiferromagnetic"}, "run_times": {"this_property": ["Our DFT code, r²SCAN+rVV10 single point with Bader charges (32 atoms, 60 k-points, spin-polarised): 96 s on 16 vCPUs (AMD EPYC)."]}}